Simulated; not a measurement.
{"formula": "MnFeCo2Ir2Ga2", "space_group": "P-4m2", "property": "magnetic ground state among collinear orders", "method": {"name": "r²SCAN", "program": "dft", "known_error": "On metals of V to Ni other than oxides and halides in our tests, it told rightly whether a magnet has a net moment or is an antiferromagnet in 82 of 96, made strong magnets' net moments 14% too large on average, and gave moments to 13 of 22 that have no magnetic order. Its competing phases and elements may have used any of our builds. Put on one zero, their energies agreed within 0.13 meV per atom in nine of ten, but about one magnetic run in fifty ended in another state."}, "notes": ["The moments are spins alone, and a site's is that within a sphere whose radius is about 0.4 of its atom's shortest bond.", "A label such as Ga1 counts that element's sites, in the structure's order.", "The values with spin–orbit coupling rest on a further run, with no atom moved and the spins started along c. All the others leave it out.", "The polarisation is averaged over about 0.1 eV.", "Moments that are too large can reverse the polarisation's sign, as they do in iron.", "In our tests r²SCAN made most magnetic metals' net moments too large, a few by over half. A weak moment can be several times too large, and even a large one may not be real."], "caution": "Some of these results are doubtful; see the notes after them.", "values": {"magnetic_order": "ferromagnetic", "kind_of_order_is_decided_in_this_method": true, "net_moment_μB_per_formula_unit": 9.41, "magnetisation_T": 1.07, "site_moments_μB": {"Mn": 3.41, "Fe": 3.11, "Co": 1.5, "Ir": 0.23, "Ga1": -0.06, "Ga2": -0.03}, "spin_polarisation_at_fermi_level_percent": 19, "with_spin_orbit": {"sizes_of_spin_moments_μB": {"Mn": 3.4, "Fe": 3.11, "Co": 1.5, "Ir": 0.22}, "net_spin_moment_μB_per_formula_unit": 9.39}, "without_it_on_the_same_k_points": {"sizes_of_spin_moments_μB": {"Mn": 3.41, "Fe": 3.11, "Co": 1.49, "Ir": 0.22}, "net_spin_moment_μB_per_formula_unit": 9.4}, "list_of_orders": [{"order": "parallel spins", "energy_meV_per_magnetic_atom": 0}, {"order": "spins opposed in 1/4 of the Co–Fe pairs at 2.54 Å and 1/4 of the Co–Mn pairs at 2.57 Å", "energy_meV_per_magnetic_atom": 116}, {"order": "spins opposed in half of the Co–Fe pairs at 2.54 Å and none of the Co–Mn pairs at 2.57 Å", "energy_meV_per_magnetic_atom": 122}, {"order": "Fe and Co opposed to Mn (spins opposed in none of the Co–Fe pairs at 2.54 Å and all of the Co–Mn pairs at 2.57 Å)", "energy_meV_per_magnetic_atom": 191}, {"order": "Fe opposed to Mn and Co (spins opposed in all of the Co–Fe pairs at 2.54 Å and none of the Co–Mn pairs at 2.57 Å)", "energy_meV_per_magnetic_atom": 237}]}, "structure": {"cell": {"a": 4.171, "c": 5.895}, "sites": [["Mn", "1a", 0, 0, 0], ["Fe", "1c", 0.5, 0.5, 0.5], ["Co", "2g", 0, 0.5, 0.2555], ["Ir", "2g", 0, 0.5, 0.7474], ["Ga", "1b", 0.5, 0.5, 0], ["Ga", "1d", 0, 0, 0.5]], "relaxed_in": "r²SCAN", "starting_structure": "a calculated one from the Open Quantum Materials Database"}, "ground_state": {"method": "r²SCAN", "program": "dft", "energy_above_hull_meV_per_atom": 0}, "notes_on_the_results": {"notes": ["By their coarse meshes of k-points, the list's energies can be several meV off.", "This is the lowest state found from ten collinear starts. The list's distances and energies, per Mn or Fe or Co atom, are from rougher runs with fewer k-points, on the structure relaxed from parallel spins. With the two compared states relaxed and with the full k-points, the best other state lies 103 meV per Mn or Fe or Co atom higher. The list leaves out further states, from +183 up."]}}